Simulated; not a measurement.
{"formula": "Ta2WGa2", "space_group": "P4/mbm", "property": "electric field gradients and quadrupole couplings", "method": {"name": "r²SCAN", "program": "dft", "known_error": "In our tests on 74 crystals, 83 quadrupole couplings of various elements lay typically 10% from the measured ones, and within 25% four times in five, though small ones can be far off."}, "notes": ["The gradients are for atoms at rest. Vzz is the tensor's principal value of largest size. A coupling is the size of eQVzz/h, for the isotope's tabulated quadrupole moment Q (Stone, IAEA, INDC(NDS)-0833, 2021).", "Spin–orbit coupling is left out, which can move the gradients at and beside Ta and W. In our tests it moved some heavy elements' by next to nothing, and Bi's in Bi₂Se₃ by over half.", "We haven't compared a gradient at W with measurement, so the known error doesn't cover it."], "caution": "Some of these results are doubtful; see the notes after them.", "structure": {"cell": {"a": 6.723, "c": 3.517}, "sites": [["Ta", "4g", 0.1747, 0.6747, 0], ["W", "2b", 0, 0, 0.5], ["Ga", "4h", 0.3726, 0.8726, 0.5]], "relaxed_in": "r²SCAN", "starting_structure": "a calculated one from the Alexandria database"}, "values": {"sites": {"Ta": {"Vzz_1e21_V_per_m2": -5.91, "asymmetry": 0.15, "isotope": "181Ta", "quadrupole_coupling_size_MHz": 453, "highest_NQR_line_MHz": 96.8}, "W": {"Vzz_1e21_V_per_m2": 9.48, "asymmetry": 0.0}, "Ga": {"Vzz_1e21_V_per_m2": -2.5, "asymmetry": 0.32, "Vzz_axis": "at right angles to c", "isotope": "69Ga", "quadrupole_coupling_size_MHz": 10.3, "highest_NQR_line_MHz": 5.25}}}, "ground_state": {"method": "r²SCAN", "program": "dft", "energy_above_hull_meV_per_atom": 42, "magnetic_order": "none"}, "notes_on_the_results": {"notes": ["By Löwdin's projections, Ga's p orbital along the axis of Vzz holds 0.93 electrons, and the two across it 0.84 each on average. These counts move charge from anions to cations, so they compare only between sites with like neighbours, and to about 0.03 electron. In our tests an imbalance of under 0.2 electron followed the gradient poorly.", "At Ta and W, a coarser mesh of k-points may change the gradient by up to a quarter, or by 0.04 × 10²¹ V/m² where it is small."]}, "run_times": {"this_property": ["r²SCAN single point with electric field gradients (10 atoms, 2,304 k-points): 17 s on 16 vCPUs (AMD EPYC).", "r²SCAN single point with electric field gradients (10 atoms, 1,152 k-points): 29 s on 4 vCPUs (AMD EPYC).", "r²SCAN single point (10 atoms, 576 k-points): 26 s on 4 vCPUs (AMD EPYC).", "Together these used 8.2 vCPU-minutes."]}}